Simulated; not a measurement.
{"formula": "Pt2B", "space_group": "P6_3/mmc", "property": "relaxed structure and ground state", "method": {"name": "r²SCAN", "program": "VASP 6.6.1", "in_general": "The crystal is relaxed with density functional theory in VASP, a plane-wave PAW code, using r²SCAN, a meta-GGA functional, with spin. DFT starts from a learned potential's guess (PET-MAD or PET-OMat) where that lies near the starting structure, and from the starting structure too where the guess goes far. A few collinear magnetic orders are tried wherever a moment survives, and the relaxation keeps the starting symmetry unless such an order lowers it. All this is at 0 K, for perfectly ordered crystals, without zero-point energy, spin–orbit coupling, a Hubbard U or long-range dispersion forces. VASP gives the energies, forces and stresses, and our own optimiser moves the atoms and the cell, with the stress corrected for the finite cutoff."}, "structure": {"cell": {"a": 2.926, "c": 10.344}, "sites": [["Pt", "4f", "1/3", "2/3", 0.616], ["B", "2c", "1/3", "2/3", 0.25]], "relaxed_in": "r²SCAN", "starting_structure": "a calculated one from the Materials Project", "before_relaxation": {"space_group": "P6_3/mmc", "cell": {"a": 2.928, "c": 10.357}, "sites": [["Pt", "4f", "1/3", "2/3", 0.6162], ["B", "2c", "1/3", "2/3", 0.25]]}}, "values": {"volume_Å3_per_atom": 12.79, "density_g_per_cm3": 17.36, "formation_energy_eV_per_atom": -0.194, "cohesive_energy_eV_per_atom": 6.02, "band_gap_eV": 0.0, "magnetic_order": "none"}, "notes_on_the_results": {"notes": ["Relaxed Pt₂B: space group P6_3/mmc, 6 atoms in the primitive cell, 12.79 Å³ per atom, 17.36 g/cm³", "Neighbours: Pt has 3 B at 2.19 Å and 10 Pt (1 at 2.77, 6 at 2.93 and 3 at 2.94 Å). B has 6 Pt at 2.19 Å [BPt₆ trigonal prism].", "Formation energy: −0.194 eV per atom, from fcc Pt (space group Fm-3m) and α-rhombohedral B (space group R-3m).", "Cohesive energy: 6.02 eV per atom, from free atoms. The elements' own are Pt 5.65, B 6.16. These all leave out spin–orbit coupling, which usually lowers a free atom's energy more than a bound one's, and so would probably lower the crystal's cohesive energy by up to about 0.36 eV per atom.", "Magnetism: no moments. No lower state came from starting with parallel spins.", "Band gap (r²SCAN): none, so it is a metal. The density of states at the Fermi level, averaged over about 0.1 eV, is 0.62 per eV per atom."], "on_the_method": {"caveats": ["This is the hexagonal structure that was first published. A later study finds Pt₂B to be monoclinic."]}}, "run_times": {"this_calculation": ["VASP, r²SCAN single point, 4 runs (6 atoms): from 35 s (363 k-points, light settings) to 80 s (784 k-points) on 4 vCPUs (AMD EPYC), summing to 4.0 min.", "The learned potential PET-OMat, finite-difference Hessian to precondition DFT's relaxation, 2 runs (6 atoms): 10 to 12 s each on 4 vCPUs (AMD EPYC).", "VASP, r²SCAN relaxation (6 atoms, 300 k-points, 3 steps): 2.0 min on 4 vCPUs (AMD EPYC).", "VASP, r²SCAN relaxation (6 atoms, 784 k-points, 2 steps): 79 s on 16 vCPUs (Intel Xeon).", "VASP, r²SCAN single point with band energies (6 atoms, 676 k-points, bands at 125 k-points): 2.2 min on 4 vCPUs (AMD EPYC).", "Together these used 55 vCPU-minutes."]}}